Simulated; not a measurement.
{"series": "The ions of HfH₂₋ₙClₙ, in the gas", "what_changes": "the number of H ligands that Cl replaces, n", "about": "These values are gathered from the members' own records, and the series may have further members that aren't given here. A pair of members is compared in the methods that have both. The methods disagree on it if two put it in opposite orders, each by more than any stated margin, and it's otherwise too close to tell if one is within that margin. Signs are counted likewise. A percentage is null where the mean size is within the margin. Agreement between methods doesn't show that they're right.", "quantities": [{"quantity": "the vertical ionisation energy, in eV", "methods_and_checks": ["Single points in PySCF, in a triple-zeta basis with diffuse functions (quadruple zeta for CCSD(T)), on ωB97X-D3(BJ) structures, with a shared spin–orbit shift and, unless the value is vertical, zero-point energy. A member may never have been made. The check that follows covers only the members that are marked as within it. On 24 measured vertical ionisation energies of transition metals' compounds (d⁰ and d¹⁰ halides and oxides, metallocenes and two carbonyls), ωB97M-V is off by a mean of 0.22 eV (2.3%), which passes the limit of 5% that was set beforehand, as do its trends."], "members": [{"member": "HfH2", "note": "In ωB97M-V, HfH2 is a mixture of spins (⟨S²⟩ is 0.32, against 0.00 for a pure singlet), and no energy is corrected for that.", "ωB97M-V": 7.31, "PBE0-D3(BJ)": 7.28, "r²SCAN-D4": 7.36, "B2GP-PLYP-D3(BJ)": 7.21, "CCSD(T)": 7.3}, {"member": "HfHCl", "note": "In ωB97M-V, HfHCl is a mixture of spins (⟨S²⟩ is 0.26, against 0.00 for a pure singlet), and no energy is corrected for that.", "ωB97M-V": 7.68, "PBE0-D3(BJ)": 7.6, "r²SCAN-D4": 7.63, "B2GP-PLYP-D3(BJ)": 7.55, "CCSD(T)": 7.66}, {"member": "HfCl2", "note": "In the reference determinant of CCSD(T), HfCl2 is a mixture of spins (⟨S²⟩ is 0.51, against 0.00 for a pure singlet), which makes CCSD(T) and B2GP-PLYP-D3(BJ) less sure.", "ωB97M-V": 8.28, "PBE0-D3(BJ)": 8.09, "r²SCAN-D4": 8.15, "B2GP-PLYP-D3(BJ)": 8.03, "CCSD(T)": 8.15}], "agreement": {"margin": 0.05, "all methods": {"on_each_member's_sign": {"agree": 3, "disagree": 0}, "on_each_pair's_order": {"agree": 3, "disagree": 0}}, "PBE0-D3(BJ) against ωB97M-V": {"on_each_member's_sign": {"agree": 3, "disagree": 0}, "on_each_pair's_order": {"agree": 3, "disagree": 0}, "mean_difference": -0.1, "mean_absolute_difference_as_percent_of_the_mean_size": 1.3, "mean_absolute_difference_in_changes_between_members_as_percent_of_their_mean_size": 16.5}, "r²SCAN-D4 against ωB97M-V": {"on_each_member's_sign": {"agree": 3, "disagree": 0}, "on_each_pair's_order": {"agree": 3, "disagree": 0}, "mean_difference": -0.0433, "mean_absolute_difference_as_percent_of_the_mean_size": 1.0, "mean_absolute_difference_in_changes_between_members_as_percent_of_their_mean_size": 18.6}, "B2GP-PLYP-D3(BJ) against ωB97M-V": {"on_each_member's_sign": {"agree": 3, "disagree": 0}, "on_each_pair's_order": {"agree": 3, "disagree": 0}, "mean_difference": -0.16, "mean_absolute_difference_as_percent_of_the_mean_size": 2.1, "mean_absolute_difference_in_changes_between_members_as_percent_of_their_mean_size": 15.5}, "CCSD(T) against ωB97M-V": {"on_each_member's_sign": {"agree": 3, "disagree": 0}, "on_each_pair's_order": {"agree": 3, "disagree": 0}, "mean_difference": -0.0533, "mean_absolute_difference_as_percent_of_the_mean_size": 0.7, "mean_absolute_difference_in_changes_between_members_as_percent_of_their_mean_size": 12.4}}}, {"quantity": "the adiabatic ionisation energy, in eV", "methods_and_checks": ["Single points in PySCF, in a triple-zeta basis with diffuse functions (quadruple zeta for CCSD(T)), on ωB97X-D3(BJ) structures, with a shared spin–orbit shift and, unless the value is vertical, zero-point energy. A member may never have been made. Each ion has the lowest form that any start reached. Other isomers weren't searched for, and may lie lower. The check that follows covers only the members that are marked as within it. On 23 measured adiabatic ionisation energies of transition metals' compounds (small oxides, carbonyls, Cp compounds and three monofluorides), ωB97M-V is off by a mean of 0.22 eV (2.9%), which passes the limit of 5% that was set beforehand, as do its trends."], "members": [{"member": "HfH2", "note": "In ωB97M-V, HfH2 is a mixture of spins (⟨S²⟩ is 0.32, against 0.00 for a pure singlet), and no energy is corrected for that.", "ωB97M-V": 7.07, "PBE0-D3(BJ)": 7.02, "r²SCAN-D4": 7.07, "B2GP-PLYP-D3(BJ)": 6.96, "CCSD(T)": 7.08}, {"member": "HfHCl", "note": "In ωB97M-V, HfHCl is a mixture of spins (⟨S²⟩ is 0.26, against 0.00 for a pure singlet), and no energy is corrected for that.", "ωB97M-V": 7.27, "PBE0-D3(BJ)": 7.13, "r²SCAN-D4": 7.12, "B2GP-PLYP-D3(BJ)": 7.13, "CCSD(T)": 7.27}, {"member": "HfCl2", "note": "In the reference determinant of CCSD(T), HfCl2 is a mixture of spins (⟨S²⟩ is 0.51, against 0.00 for a pure singlet), which makes CCSD(T) and B2GP-PLYP-D3(BJ) less sure.", "ωB97M-V": 7.66, "PBE0-D3(BJ)": 7.4, "r²SCAN-D4": 7.34, "B2GP-PLYP-D3(BJ)": 7.46, "CCSD(T)": 7.61}], "agreement": {"margin": 0.05, "all methods": {"on_each_member's_sign": {"agree": 3, "disagree": 0}, "on_each_pair's_order": {"agree": 2, "disagree": 0, "too_close_to_tell": 1}}, "PBE0-D3(BJ) against ωB97M-V": {"on_each_member's_sign": {"agree": 3, "disagree": 0}, "on_each_pair's_order": {"agree": 3, "disagree": 0}, "mean_difference": -0.15, "mean_absolute_difference_as_percent_of_the_mean_size": 2.0, "mean_absolute_difference_in_changes_between_members_as_percent_of_their_mean_size": 35.6}, "r²SCAN-D4 against ωB97M-V": {"on_each_member's_sign": {"agree": 3, "disagree": 0}, "on_each_pair's_order": {"agree": 2, "disagree": 0, "too_close_to_tell": 1}, "mean_difference": -0.157, "mean_absolute_difference_as_percent_of_the_mean_size": 2.1, "mean_absolute_difference_in_changes_between_members_as_percent_of_their_mean_size": 54.2}, "B2GP-PLYP-D3(BJ) against ωB97M-V": {"on_each_member's_sign": {"agree": 3, "disagree": 0}, "on_each_pair's_order": {"agree": 3, "disagree": 0}, "mean_difference": -0.15, "mean_absolute_difference_as_percent_of_the_mean_size": 2.0, "mean_absolute_difference_in_changes_between_members_as_percent_of_their_mean_size": 15.3}, "CCSD(T) against ωB97M-V": {"on_each_member's_sign": {"agree": 3, "disagree": 0}, "on_each_pair's_order": {"agree": 3, "disagree": 0}, "mean_difference": -0.0133, "mean_absolute_difference_as_percent_of_the_mean_size": 0.3, "mean_absolute_difference_in_changes_between_members_as_percent_of_their_mean_size": 10.2}}}, {"quantity": "the adiabatic electron affinity, in eV", "methods_and_checks": ["Single points in PySCF, in a triple-zeta basis with diffuse functions (quadruple zeta for CCSD(T)), on ωB97X-D3(BJ) structures, with a shared spin–orbit shift and, unless the value is vertical, zero-point energy. A member may never have been made. Each ion has the lowest form that any start reached. Other isomers weren't searched for, and may lie lower. The check that follows covers only the members that are marked as within it. On 36 measured adiabatic electron affinities of transition metals' compounds (mostly oxides and carbonyls, with only two halides), ωB97M-V is off by a mean of 0.20 eV (9.8%), which passes the limit of 12% that was set beforehand, as do its trends."], "members": [{"member": "HfH2", "note": "It's within the check. In ωB97M-V, HfH2 is a mixture of spins (⟨S²⟩ is 0.32, against 0.00 for a pure singlet), and no energy is corrected for that. In the reference determinant of B2GP-PLYP-D3(BJ), HfH2⁻ is a mixture of spins (⟨S²⟩ is 1.10, against 0.75 for a pure doublet), which makes B2GP-PLYP-D3(BJ) less sure.", "ωB97M-V": 0.54, "PBE0-D3(BJ)": 0.59, "r²SCAN-D4": 0.63, "B2GP-PLYP-D3(BJ)": 0.51, "CCSD(T)": 0.67}, {"member": "HfHCl", "note": "In ωB97M-V, HfHCl is a mixture of spins (⟨S²⟩ is 0.26, against 0.00 for a pure singlet), and no energy is corrected for that.", "ωB97M-V": 0.94, "PBE0-D3(BJ)": 0.92, "r²SCAN-D4": 0.9, "B2GP-PLYP-D3(BJ)": 1.01, "CCSD(T)": 1.03}, {"member": "HfCl2", "note": "In the reference determinant of CCSD(T), HfCl2 is a mixture of spins (⟨S²⟩ is 0.51, against 0.00 for a pure singlet), which makes CCSD(T) and B2GP-PLYP-D3(BJ) less sure.", "ωB97M-V": 1.25, "PBE0-D3(BJ)": 1.28, "r²SCAN-D4": 1.24, "B2GP-PLYP-D3(BJ)": 1.35, "CCSD(T)": 1.35}], "agreement": {"margin": 0.05, "all methods": {"on_each_member's_sign": {"agree": 3, "disagree": 0}, "on_each_pair's_order": {"agree": 3, "disagree": 0}}, "PBE0-D3(BJ) against ωB97M-V": {"on_each_member's_sign": {"agree": 3, "disagree": 0}, "on_each_pair's_order": {"agree": 3, "disagree": 0}, "mean_difference": 0.02, "mean_absolute_difference_as_percent_of_the_mean_size": 3.7, "mean_absolute_difference_in_changes_between_members_as_percent_of_their_mean_size": 9.9}, "r²SCAN-D4 against ωB97M-V": {"on_each_member's_sign": {"agree": 3, "disagree": 0}, "on_each_pair's_order": {"agree": 3, "disagree": 0}, "mean_difference": 0.0133, "mean_absolute_difference_as_percent_of_the_mean_size": 5.1, "mean_absolute_difference_in_changes_between_members_as_percent_of_their_mean_size": 18.3}, "B2GP-PLYP-D3(BJ) against ωB97M-V": {"on_each_member's_sign": {"agree": 3, "disagree": 0}, "on_each_pair's_order": {"agree": 3, "disagree": 0}, "mean_difference": 0.0467, "mean_absolute_difference_as_percent_of_the_mean_size": 7.3, "mean_absolute_difference_in_changes_between_members_as_percent_of_their_mean_size": 18.3}, "CCSD(T) against ωB97M-V": {"on_each_member's_sign": {"agree": 3, "disagree": 0}, "on_each_pair's_order": {"agree": 3, "disagree": 0}, "mean_difference": 0.107, "mean_absolute_difference_as_percent_of_the_mean_size": 11.7, "mean_absolute_difference_in_changes_between_members_as_percent_of_their_mean_size": 5.6}}}, {"quantity": "the peak of the total cross section for ionisation by electrons, in Å²", "methods_and_checks": ["The binary-encounter-Bethe (BEB) model, on PySCF's Hartree–Fock orbitals with its threshold moved to DFT's ionisation energy, or on G₀W₀'s levels from ωB97X-D3(BJ). Both have core potentials beyond Ne. On 1 measured peak cross section of a transition metal's compound, BEB on Hartree–Fock's levels is off by 0.30 Å² (2.0%), but that is too few to judge."], "members": [{"member": "HfH2", "note": "In ωB97M-V, HfH2 is a mixture of spins (⟨S²⟩ is 0.32, against 0.00 for a pure singlet), and no energy is corrected for that.", "BEB on Hartree–Fock's levels": 7.0, "BEB on G₀W₀'s levels": 7.5}, {"member": "HfHCl", "note": "In ωB97M-V, HfHCl is a mixture of spins (⟨S²⟩ is 0.26, against 0.00 for a pure singlet), and no energy is corrected for that.", "BEB on Hartree–Fock's levels": 8.95, "BEB on G₀W₀'s levels": 9.8}, {"member": "HfCl2", "note": "In the reference determinant of CCSD(T), HfCl2 is a mixture of spins (⟨S²⟩ is 0.51, against 0.00 for a pure singlet), which makes CCSD(T) and B2GP-PLYP-D3(BJ) less sure.", "BEB on Hartree–Fock's levels": 11.0, "BEB on G₀W₀'s levels": 12.1}], "agreement": {"BEB on G₀W₀'s levels against BEB on Hartree–Fock's levels": {"on_each_member's_sign": {"agree": 3, "disagree": 0}, "on_each_pair's_order": {"agree": 3, "disagree": 0}, "mean_difference": 0.817, "mean_absolute_difference_as_percent_of_the_mean_size": 9.1, "mean_absolute_difference_in_changes_between_members_as_percent_of_their_mean_size": 15.0}}}, {"quantity": "the mean static electronic polarisability, in Å³", "methods_and_checks": ["ωB97M-V without its VV10 term, in PySCF, with all electrons in x2c-TZVPPall and diffuse functions. The polarisability is the electronic part alone, from the dipole in small static fields. The check that follows covers only the members that are marked as within it. On 16 measured polarisabilities (of hydrides, halides, three metallocenes and OsO4), ωB97M-V is off by a mean of 0.31 Å³ (3.6%), which passes the limit of 6% that was set beforehand, as do its trends."], "members": [{"member": "HfH2", "note": "In ωB97M-V, HfH2 is a mixture of spins (⟨S²⟩ is 0.32, against 0.00 for a pure singlet), and no energy is corrected for that.", "ωB97M-V": 10.9}, {"member": "HfHCl", "note": "In ωB97M-V, HfHCl is a mixture of spins (⟨S²⟩ is 0.26, against 0.00 for a pure singlet), and no energy is corrected for that.", "ωB97M-V": 11.9}, {"member": "HfCl2", "note": "In the reference determinant of CCSD(T), HfCl2 is a mixture of spins (⟨S²⟩ is 0.51, against 0.00 for a pure singlet), which makes CCSD(T) and B2GP-PLYP-D3(BJ) less sure.", "ωB97M-V": 12.6}]}]}